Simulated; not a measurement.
{"material": "amorphous Ge₄₀Sb₂₂Te₃₈", "family": "infrared chalcogenide glasses", "design": {"base": "Sb", "second": "Ge", "second_percent": 40, "third": "Te", "third_percent": 38, "fourth": null, "fourth_percent": 0}, "nominal_atomic_percent": {"Ge": 40.0, "Sb": 22.0, "Te": 38.0}, "method": "One cell of this glass, which learned potentials quenched from the melt and DFT then relaxed. One cell's values scatter about the glass's. The melts were cooled under a load, which was chosen to bring six trial glasses near their measured densities. So fast a quench leaves more disorder than a real glass has, and the composition may really crystallise or unmix. The cells were relaxed in r²SCAN+rVV10 at one k-point, without spin, first by VASP and then more tightly by our DFT code, which moved this cell's atoms by up to 0.17 Å. The density, the neighbours, the spectrum and HSE06's levels are our DFT code's, of the cells as it left them. The moduli, the formation energy and any dielectric constant are VASP's, of the cells as VASP had left them. A cell counts as relaxed if no force is over 0.15 eV/Å. A learned potential proposes how the ions follow a strain or a field, and directions in which it slides are pinned. That can leave one cell's modulus a fifth too high. The moduli are Voigt's averages, an upper bound. Neighbours are counted within 0.4 Å of the sum of their covalent radii but not across four-membered rings, and their means are over the atoms. The mean bond length averages each kind of bond's median. The formation energy is from the elements' crystals and molecules, whose runs had their own cutoff and k-meshes, with no correction. The electrons' responses are plain r²SCAN's. The spectrum is our DFT code's, of independent electrons on a 2×2×2 mesh, with the empty bands raised by HSE06's shift. Tauc's line is fitted where α is 100,000 to 400,000 per cm. The index is at 1550 nm, from that spectrum alone. The index leaves out the defects' absorption, below the Tauc gap or under 0.25 eV in r²SCAN. A nearly gapless cell's index can be a fifth from the others'. In plain r²SCAN this cell's gap is 0.32 eV at Γ, but 0.05 eV on the spectrum's mesh, so a gap at Γ overstates its band gap.", "check_against_measurements": {"summary": "Against measurements on chalcogenide films and glasses, this method's mean error, and its root-mean-square error in a change, were: density 3% low and 4% (32 cases, and 1 with no value); Young's modulus 14% low and 20% (32 cases); index 7% high and 11% (18 cases); dielectric constant κ 4% high and 24% (8 cases, and 2 with no value); Tauc gap 22% low and 29% (27 cases). Over amorphous materials of all sorts, they were 1% high and 2% for 50 bond lengths, and 1% high and 13% for 53 coordination numbers. Between like materials the Tauc gap did no better than predicting no change. There were too few cases to judge dielectric constant κ. No formation energy or thermal conductivity was compared. The check didn't have our DFT code's relaxation, spectra and levels, so the errors with those are untested.", "properties": {"density": {"bar": "met", "least_change_taken_as_resolved": "10%"}, "Young's modulus": {"bar": "missed, with an error in a change of 20%, against a bar of 13% and 44% for predicting no change", "least_change_taken_as_resolved": "22%"}, "refractive index": {"bar": "missed, with an error in a change of 11%, against a bar of 3.5% and 22% for predicting no change", "least_change_taken_as_resolved": "13%"}, "mean bond length": {"bar": "missed, with an error in a change of 2.7% among films, against a bar of 2% and 22% for predicting no change", "least_change_taken_as_resolved": "4%"}, "mean coordination number": {"bar": "missed, with an error in a change of 13% (15% among films), against a bar of 10% and 69% for predicting no change", "least_change_taken_as_resolved": "17%"}}, "failed": {"Tauc gap, between like materials": "an error in a change of 29%, against a bar of 9% and 24% for predicting no change"}}, "atoms_in_the_cell": {"Ge": 40, "Sb": 22, "Te": 38}, "density_g_per_cm3": 5.737, "youngs_modulus_gpa": null, "mean_coordination": 3.14, "mean_bond_length_angstrom": 2.711, "formation_energy_ev_per_atom": 0.08, "refractive_index": 5.039, "tauc_gap_ev": 0.367, "bulk_modulus_gpa": null, "shear_modulus_gpa": null, "hse06_gap_between_levels_at_gamma_ev": 0.442, "failures": ["It gave no response to a field. As VASP had left it, its gap in r²SCAN is under 0.25 eV, which is too narrow for a finite field."], "structure_from_the_learned_potential": {"cubic_cell_side_angstrom": 14.506, "positions_angstrom": {"Ge": [[3.316, 8.966, 10.018], [12.085, 7.245, 12.349], [8.244, 0.803, 4.022], [1.362, 10.405, 9.208], [7.211, 8.222, 1.941], [13.748, 8.319, 2.852], [12.259, 7.345, 9.81], [1.527, 5.558, 0.917], [13.864, 9.243, 10.13], [5.508, 6.827, 8.149], [0.111, 4.294, 2.679], [13.325, 13.597, 9.073], [5.895, 13.489, 2.102], [13.825, 5.971, 6.378], [0.228, 0.46, 4.364], [12.151, 4.481, 3.014], [9.755, 13.091, 10.949], [8.146, 13.545, 12.816], [11.942, 12.147, 3.081], [6.075, 6.763, 0.219], [9.191, 1.605, 1.836], [8.56, 11.916, 9.134], [0.706, 11.494, 4.69], [3.057, 4.694, 11.27], [12.264, 12.87, 11.258], [3.433, 4.839, 5.849], [9.259, 13.979, 0.549], [5.962, 14.388, 4.38], [7.274, 4.245, 3.22], [1.288, 9.548, 13.354], [6.419, 2.246, 11.602], [13.247, 13.043, 5.094], [4.796, 6.579, 4.518], [8.141, 12.364, 2.049], [8.19, 8.32, 10.413], [6.992, 13.522, 7.931], [1.807, 13.587, 1.602], [1.007, 4.696, 4.987], [8.897, 10.047, 1.607], [6.716, 1.454, 7.407]], "Sb": [[9.914, 10.485, 13.674], [8.166, 8.152, 5.798], [8.47, 3.904, 0.707], [8.775, 6.578, 3.292], [5.665, 9.116, 3.924], [13.94, 5.411, 8.985], [1.82, 9.308, 5.91], [5.559, 14.335, 12.237], [10.654, 5.743, 1.182], [2.888, 1.68, 13.363], [9.945, 7.799, 8.354], [6.857, 5.648, 6.156], [3.303, 9.697, 2.159], [6.587, 10.477, 10.272], [13.095, 0.54, 12.69], [11.994, 2.259, 6.519], [0.003, 1.702, 1.966], [12.034, 3.246, 9.278], [8.94, 2.12, 12.406], [5.846, 3.266, 9.206], [11.561, 13.929, 7.066], [9.193, 4.822, 11.59]], "Te": [[10.852, 9.693, 3.339], [0.008, 10.896, 2.158], [5.022, 3.889, 13.105], [10.482, 10.661, 7.924], [11.776, 13.109, 0.586], [14.238, 1.362, 10.123], [3.964, 8.412, 14.259], [11.857, 4.573, 12.519], [13.051, 10.54, 12.323], [5.964, 12.255, 5.871], [9.393, 7.823, 12.78], [0.449, 2.258, 6.335], [6.24, 6.566, 10.679], [5.894, 9.402, 7.637], [2.933, 6.344, 7.992], [1.023, 13.787, 13.24], [8.822, 2.345, 6.038], [6.285, 1.103, 0.695], [4.966, 5.242, 2.212], [2.446, 13.488, 4.488], [1.046, 12.674, 7.981], [9.435, 12.968, 4.283], [4.971, 13.318, 9.538], [4.049, 12.258, 0.727], [9.68, 0.948, 9.847], [7.146, 11.125, 13.38], [2.629, 11.184, 11.458], [14.078, 7.308, 0.338], [9.406, 4.685, 8.774], [1.031, 3.858, 13.103], [1.816, 7.486, 3.625], [4.741, 1.781, 5.652], [11.564, 1.905, 3.119], [2.919, 1.645, 1.741], [11.461, 5.521, 5.358], [1.169, 7.662, 11.379], [13.663, 8.634, 6.408], [3.194, 2.405, 9.775]]}}, "structure_relaxed_by_dft": {"cubic_cell_side_angstrom": 14.454, "positions_angstrom": {"Ge": [[3.194, 8.931, 9.77], [12.042, 7.212, 12.487], [8.281, 0.843, 3.987], [1.258, 10.483, 9.191], [7.239, 8.222, 1.859], [13.664, 8.22, 2.874], [12.156, 7.254, 9.918], [1.598, 5.461, 0.817], [13.709, 9.261, 10.168], [5.439, 6.834, 8.18], [0.166, 4.273, 2.67], [13.332, 13.526, 9.119], [5.96, 13.452, 1.949], [13.809, 5.919, 6.416], [0.266, 0.413, 4.3], [12.15, 4.475, 3.055], [9.658, 13.049, 11.004], [7.888, 13.528, 12.828], [11.812, 12.097, 3.249], [6.135, 6.665, 0.209], [9.291, 1.6, 1.798], [8.588, 11.903, 9.101], [0.758, 11.383, 4.718], [3.011, 4.769, 11.263], [12.18, 12.844, 11.265], [3.459, 4.87, 5.843], [9.382, 13.95, 0.468], [5.98, 14.365, 4.232], [7.283, 4.22, 3.238], [1.422, 9.628, 13.232], [6.288, 2.067, 11.428], [13.238, 12.974, 5.134], [4.858, 6.617, 4.502], [8.213, 12.369, 1.997], [8.137, 8.349, 10.387], [6.99, 13.5, 7.8], [1.812, 13.495, 1.543], [1.042, 4.64, 5.013], [8.946, 10.036, 1.576], [6.644, 1.476, 7.259]], "Sb": [[9.834, 10.572, 13.546], [8.059, 8.229, 5.971], [8.488, 3.92, 0.741], [8.724, 6.603, 3.368], [5.637, 9.134, 3.769], [13.897, 5.369, 9.033], [1.957, 9.174, 5.904], [5.24, 14.12, 11.952], [10.617, 5.772, 1.276], [2.845, 1.575, 13.019], [9.906, 7.712, 8.402], [6.878, 5.682, 6.201], [3.295, 9.555, 2.086], [6.562, 10.516, 10.222], [13.02, 0.559, 12.757], [12.109, 2.253, 6.562], [0.013, 1.708, 1.909], [11.957, 3.233, 9.331], [8.829, 1.958, 12.255], [5.82, 3.262, 9.101], [11.6, 13.916, 7.125], [9.034, 4.73, 11.765]], "Te": [[10.824, 9.629, 3.417], [14.424, 10.786, 2.238], [4.976, 3.789, 12.979], [10.588, 10.584, 8.08], [11.823, 13.019, 0.769], [14.124, 1.378, 10.16], [3.875, 8.13, 14.202], [11.745, 4.524, 12.628], [13.053, 10.565, 12.441], [5.943, 12.208, 5.729], [9.362, 7.88, 12.753], [0.611, 2.112, 6.326], [6.13, 6.626, 10.729], [5.709, 9.416, 7.634], [2.846, 6.41, 7.94], [0.982, 13.657, 13.101], [8.852, 2.364, 6.052], [6.338, 1.076, 0.47], [4.978, 5.214, 2.22], [2.475, 13.403, 4.393], [1.131, 12.805, 7.985], [9.345, 12.856, 4.352], [4.776, 13.359, 9.197], [4.044, 12.134, 0.731], [9.527, 0.891, 9.705], [6.999, 10.973, 13.309], [2.786, 11.173, 11.341], [14.146, 7.323, 0.329], [9.209, 4.731, 8.927], [0.923, 3.914, 12.986], [1.811, 7.402, 3.636], [4.716, 1.822, 5.478], [11.533, 1.903, 3.203], [2.914, 1.583, 1.537], [11.459, 5.632, 5.316], [1.158, 7.697, 11.311], [13.746, 8.59, 6.491], [3.11, 2.566, 9.645]]}}, "structure_as_vasp_had_left_it": {"cubic_cell_side_angstrom": 14.481, "positions_angstrom": {"Ge": [[3.216, 8.91, 9.831], [12.065, 7.239, 12.522], [8.278, 0.85, 4.001], [1.283, 10.476, 9.19], [7.248, 8.249, 1.861], [13.679, 8.257, 2.888], [12.191, 7.265, 9.935], [1.602, 5.503, 0.853], [13.74, 9.28, 10.177], [5.441, 6.841, 8.186], [0.152, 4.274, 2.67], [13.384, 13.542, 9.121], [5.949, 13.499, 1.97], [13.826, 5.929, 6.42], [0.256, 0.416, 4.312], [12.162, 4.48, 3.054], [9.696, 13.062, 10.974], [7.951, 13.502, 12.804], [11.835, 12.134, 3.211], [6.133, 6.7, 0.205], [9.277, 1.62, 1.801], [8.614, 11.904, 9.084], [0.753, 11.41, 4.741], [3.044, 4.775, 11.265], [12.221, 12.863, 11.273], [3.455, 4.884, 5.838], [9.346, 13.996, 0.464], [5.979, 14.383, 4.266], [7.286, 4.229, 3.239], [1.396, 9.631, 13.27], [6.348, 2.102, 11.483], [13.244, 13.002, 5.128], [4.859, 6.645, 4.506], [8.199, 12.395, 1.992], [8.157, 8.356, 10.383], [7.017, 13.528, 7.821], [1.806, 13.526, 1.549], [1.031, 4.645, 5.014], [8.954, 10.067, 1.556], [6.658, 1.479, 7.283]], "Sb": [[9.825, 10.568, 13.532], [8.086, 8.201, 5.969], [8.502, 3.951, 0.726], [8.727, 6.615, 3.372], [5.658, 9.17, 3.789], [13.933, 5.376, 9.042], [1.956, 9.185, 5.917], [5.32, 14.197, 12.11], [10.637, 5.802, 1.278], [2.854, 1.611, 13.09], [9.936, 7.701, 8.404], [6.868, 5.666, 6.209], [3.295, 9.593, 2.126], [6.561, 10.533, 10.202], [13.058, 0.56, 12.775], [12.119, 2.258, 6.567], [14.473, 1.705, 1.915], [11.99, 3.232, 9.346], [8.895, 1.968, 12.297], [5.844, 3.265, 9.135], [11.62, 13.936, 7.143], [9.085, 4.742, 11.769]], "Te": [[10.851, 9.654, 3.38], [14.451, 10.82, 2.241], [5.003, 3.814, 13.018], [10.614, 10.586, 8.056], [11.803, 13.047, 0.713], [14.168, 1.372, 10.17], [3.861, 8.171, 14.252], [11.796, 4.54, 12.655], [13.068, 10.58, 12.461], [5.952, 12.221, 5.76], [9.355, 7.863, 12.766], [0.599, 2.123, 6.334], [6.145, 6.624, 10.732], [5.7, 9.426, 7.631], [2.844, 6.406, 7.952], [1.0, 13.689, 13.129], [8.864, 2.366, 6.073], [6.314, 1.133, 0.525], [4.98, 5.239, 2.219], [2.473, 13.433, 4.401], [1.164, 12.811, 7.992], [9.355, 12.883, 4.334], [4.884, 13.315, 9.342], [4.048, 12.162, 0.742], [9.548, 0.902, 9.722], [6.988, 10.993, 13.314], [2.775, 11.176, 11.366], [14.158, 7.344, 0.335], [9.248, 4.718, 8.926], [0.969, 3.936, 13.023], [1.819, 7.413, 3.63], [4.715, 1.818, 5.513], [11.53, 1.91, 3.21], [2.899, 1.602, 1.575], [11.473, 5.647, 5.314], [1.139, 7.698, 11.345], [13.759, 8.604, 6.475], [3.143, 2.532, 9.693]]}}, "notes_on_the_results": {"why_null": "Values of youngs_modulus_gpa, bulk_modulus_gpa and shear_modulus_gpa that aren't known to be sound are left out."}, "run_times": ["melt and quench on a learned NEP in LAMMPS, and an anneal on PET-MAD-S 1.6, 6 runs (100 atoms): 887 to 1,475 s each on 4 vCPUs (AMD EPYC).", "r²SCAN+rVV10 relaxation in our DFT code, 6 runs (100 atoms): 54 to 146 s each on 8 vCPUs (AMD EPYC).", "r²SCAN optical spectrum and HSE06 levels in our DFT code, 6 runs (100 atoms): 119 to 175 s each on 16 vCPUs (AMD EPYC, Intel Xeon)."]}